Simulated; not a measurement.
{"formula": "LiHAt", "space_group": "C2/m", "property": "band gap", "method": {"name": "HSE06, without phonons or spin–orbit coupling, but for the values that name the coupling", "program": "dft", "known_error": "We have no test against measurement on compounds of At, and in our tests on ten ionic halides to which it gave 4 to 6 eV, HSE06 was 1.1 to 2.6 eV narrower than the measured band gap."}, "notes": ["The change that spin–orbit coupling makes to the gap is from HSE06 made self-consistent with it.", "Coordinates of k are in the reciprocal axes of the conventional cell.", "The remaining notes are on the crystal's structure and ground state.", "Nearly all the compounds of At from which the hull is built are copies of like elements' compounds, so a missing competing phase is likelier than usual.", "Spin–orbit coupling, left out unless a result names it, is strong in At. In our r²SCAN tests it raised four astatides' formation energies by 0.2 eV per At atom, lowered KAtF₄'s by as much, and narrowed the astatides' gaps by up to 0.9 eV."], "structure": {"cell": {"a": 8.179, "b": 4.746, "c": 8.427, "beta": 90.24}, "sites": [["Li", "4i", 0.1677, 0, 0.3762], ["H", "4i", 0.4627, 0, -0.0254], ["At", "4i", 0.1671, 0, 0.7198]], "relaxed_in": "r²SCAN+rVV10", "starting_structure": "a guess, made by putting other elements into another crystal's structure, with its cell estimated from like compounds, by learned potentials and a fit to DFT's volumes"}, "values": {"band_gap_eV": 4.95, "gap_type": "indirect, but nearly direct", "valence_top_at": "Γ", "conduction_bottom_at": "zone-boundary point k = (0, 0, 0.5)", "least_direct_gap_eV": 4.97, "least_direct_gap_at": "zone-boundary point k = (0, 0, 0.5)", "band_gap_with_spin_orbit_eV": 3.99, "least_direct_gap_with_spin_orbit_eV": 4.02}, "ground_state": {"method": "r²SCAN+rVV10", "program": "dft", "energy_above_hull_meV_per_atom": 27, "band_gap_eV": 4.55, "band_gap_with_spin_orbit_eV": 3.67, "magnetic_order": "none"}, "run_times": {"this_property": ["HSE06 single point with band energies (6 atoms, 36 k-points, bands at 3 k-points): 16 s on 16 vCPUs (Intel Xeon).", "HSE06 single point (6 atoms, 24 k-points): 10 s on 16 vCPUs (Intel Xeon).", "HSE06+SOC single point (6 atoms, 24 k-points): 48 s on 16 vCPUs (Intel Xeon).", "Together these used 20 vCPU-minutes."]}}